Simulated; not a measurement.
{"formula": "Dy3Fe2Si3", "space_group": "Cmcm", "property": "surface energy and work function", "of": {"face": "(0 1 0)", "termination": "2 Dy, with 2 Si at 0.40 Å beneath it as cut"}, "method": {"name": "r²SCAN on a slab", "program": "our DFT code", "known_error": "In our r²SCAN tests on four faces of Fe and Ni, work functions were 0.25 to 1.0 eV too low, and Fe's mean surface energy matched measurement; other magnets' are untested."}, "notes": ["The slab was started in the crystal's magnetic order, and no other was tried at the face.", "The surface stress is rough: in our test on one face of a metal, it went from 0.8 to 1.9 N/m with the mesh and the thickness.", "The moments are sizes, for each element's outermost atoms, however deep those lie. Each is within a sphere whose radius is about 0.4 of its atom's shortest bond, so a change in that bond at the face changes the value by that alone.", "The cut breaks 17.5 Dy–Dy (3.54 to 3.61 Å), 17.5 Dy–Si (3.10 to 3.22 Å) and 7.0 Dy–Fe (3.13 Å) bonds per nm², for the two new faces together.", "The slab is bare and stoichiometric. A learned potential (PET-OMat) chose its cut and starting positions, from which r²SCAN relaxed it. A reconstruction may have been missed, and no other thickness was tried.", "The remaining notes are on the crystal's structure and ground state.", "Dy is calculated as trivalent, with its 4f electrons held in the core, so their moment and levels are left out. Its PAW file is pslibrary's, regenerated with an added f projector that was set by agreement with VASP.", "r²SCAN puts the magnetic metals Cr, Fe and Co too low in energy beside many of their compounds, so one that has been made can seem unstable, most of all where that element is among its competing phases.", "r²SCAN can give a metal moments that are too large, or that the real one lacks, and can choose the wrong order."], "caution": "The crystal's structure or ground state is in some doubt; see the notes after the results.", "values": {"surface_energy_J_per_m2": 1.06, "work_function_eV": 2.73, "tensile_surface_stress_averaged_over_directions_N_per_m": 0.8, "outer_atoms_move_out_from_slab_middle_A": {"Dy": -0.14}, "moment_within_spheres_of_topmost_atoms_μB": {"Fe": 2.25}, "their_moment_within_spheres_in_the_crystal_μB": {"Fe": 2.4}}, "structure": {"cell": {"a": 4.134, "b": 10.493, "c": 13.792}, "sites": [["Dy", "4c", 0, 0.1332, 0.25], ["Dy", "8f", 0, 0.4185, 0.1125], ["Fe", "8f", 0, 0.2858, 0.5833], ["Si", "4c", 0, 0.8263, 0.25], ["Si", "8f", 0, 0.1194, 0.0399]], "relaxed_in": "r²SCAN", "starting_structure": "a calculated one from the Materials Project", "slab": {"atoms": 64, "thickness_A": 10.5, "surface_cell": {"a": 8.27, "b": 13.79, "gamma": 90.0}}}, "ground_state": {"method": "r²SCAN", "program": "our DFT code", "energy_above_hull_meV_per_atom": 34, "magnetic_order_without_4f_moments": "antiferromagnetic"}, "notes_on_the_results": {"notes": ["The remaining notes are on the crystal's structure and ground state.", "In its magnetic order, a distortion shifts atoms by up to 0.02 Å, which is averaged out in the structure that is given."]}, "run_times": {"this_property": ["The learned potential PET-OMat, first guess at the structure, which DFT may not use (32 atoms): 16 s on 4 vCPUs (AMD EPYC).", "The learned potential PET-OMat, screening and relaxations of candidate slabs, 4 runs: from 70 s (at most 96 atoms, 1 face) to 2.1 min (at most 145 atoms, 3 faces) on 16 vCPUs (AMD EPYC), summing to 6.6 min.", "Our DFT code, r²SCAN relaxation in a fixed cell, 2 runs (spin-polarised, cell with vacuum, 6 steps): 1.9 min (64 atoms, 15 k-points) and 2.4 min (32 atoms, 35 k-points) on 16 vCPUs (Intel Xeon).", "Our DFT code, r²SCAN relaxation in a fixed cell, 2 runs (96 atoms, 15 k-points, spin-polarised, cell with vacuum): 9.4 min (5 steps) and 55 min (10 steps) on 32 vCPUs (Intel Xeon).", "Our DFT code, r²SCAN single point, 5 runs (spin-polarised): from 3.7 min (32 atoms, 350 k-points) to 6.6 min (32 atoms, 392 k-points) on 16 vCPUs (Intel Xeon), summing to 23 min.", "Our DFT code, r²SCAN single point, 2 runs (96 atoms, 28 k-points, spin-polarised, cell with vacuum): 22 to 28 min each on 32 vCPUs (Intel Xeon).", "Together these used 70 vCPU-hours.", "These runs were for 4 cuts of its faces together."]}}